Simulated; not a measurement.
{"formula": "Cs2ScGaSe4", "space_group": "Fddd", "property": "relaxed structure and formation energy", "method": {"name": "r²SCAN+rVV10", "program": "dft"}, "notes": ["A learned potential took the relaxation's first steps, and DFT finished it. No distortion of lower symmetry was looked for, except any that an order of spins or orbitals brings, so the crystal may be unstable against one.", "The hull is built from a list of measured and predicted phases of these elements, in the same method. Most of those were relaxed by a learned potential and then loosely by DFT, which in a few left the potential's cell as it was.", "In our tests the cohesive energies of 22 transition metals missed by 0.4 eV per atom on average, and a compound carries its elements' errors in proportion.", "The formation energy is relative to bcc Cs, hcp Sc (ferromagnetic in r²SCAN+rVV10, unlike the real metal; the moments lower that metal by about 40 meV per Sc atom), α-Ga and trigonal Se.", "Our list of phases has no other structure of this formula, so none was compared.", "The gap in r²SCAN+rVV10 is typically 20 to 30% too narrow, by our tests."], "values": {"formation_energy_eV_per_atom": -1.454, "energy_above_hull_meV_per_atom": 71, "cohesive_energy_eV_per_atom": 3.91, "band_gap_eV": 2.67, "gap_is_direct": true, "least_direct_gap_eV": 2.67, "density_g_per_cm3": 4.12, "volume_Å3_per_atom": 35.06, "magnetic_order": "none", "dimensions_of_bonding": 3, "is_polar": false, "nearest_neighbours_Å": {"Ga–Se": 2.43, "Sc–Se": 2.54, "Cs–Se": 3.71}, "neighbours": {"Cs": "8 Se at 3.71 to 3.88 Å", "Sc": "4 Se at 2.54 Å and 2 Ga at 3.07 Å [ScSe₄ tetrahedron, angles 100 to 115°]", "Ga": "4 Se at 2.43 Å and 2 Sc at 3.07 Å [GaSe₄ tetrahedron]", "Se": "1 Ga at 2.43 Å, 1 Sc at 2.54 Å (Ga–Se–Sc 76°) and 4 Cs at 3.71 to 3.88 Å"}, "lowest_mixture_of_other_formulas": [{"formula": "CsGaSe2", "space_group": "C2/c", "share_of_atoms": 0.5, "formation_energy_eV_per_atom": -1.182, "structure_is_from": "Alexandria"}, {"formula": "CsScSe2", "space_group": "P6_3/mmc", "share_of_atoms": 0.5, "formation_energy_eV_per_atom": -1.867, "structure_is_from": "Alexandria"}], "energy_above_that_mixture_meV_per_atom": 71}, "structure": {"origin_choice": 2, "cell": {"a": 6.135, "b": 14.253, "c": 25.657}, "sites": [["Cs", "16g", 0.125, 0.125, 0.3029], ["Sc", "8a", 0.125, 0.125, 0.125], ["Ga", "8b", 0.125, 0.125, 0.625], ["Se", "32h", 0.1098, 0.2772, 0.8218]], "relaxed_in": "r²SCAN+rVV10", "before_relaxation": {"source": "a calculated one from the Alexandria database", "space_group": "Fddd", "origin_choice": 2, "cell": {"a": 6.193, "b": 14.948, "c": 26.351}, "sites": [["Cs", "16g", 0.125, 0.125, 0.3038], ["Sc", "8a", 0.125, 0.125, 0.125], ["Ga", "8b", 0.125, 0.125, 0.625], ["Se", "32h", 0.1109, 0.2799, 0.823]]}}, "notes_on_the_results": {"notes": ["Through its 4 Se, Sc shares edges with 2 Ga. Through its 4 Se, Ga shares edges with 2 Sc. That count leaves out Cs.", "No moments survive from a start with parallel spins.", "The band gap is direct, at Γ."], "on_the_method": {"known_error": "On compounds with a large volume per atom in our tests, it missed measured formation enthalpies by 0.06 eV per atom and volumes by 1.7% on average. Its competing phases and elements may have used any of our builds. Put on one zero, their energies agreed within 0.13 meV per atom in nine of ten, but about one magnetic run in fifty ended in another state."}}, "run_times": {"relaxation_and_ground_state": ["The learned potential PET-MAD, first guess at the structure, which DFT may not use (16 atoms): 16 s on 4 vCPUs (AMD EPYC).", "r²SCAN+rVV10 single point (16 atoms, 20 k-points, spin-polarised): 53 s on 4 vCPUs (Intel Xeon).", "r²SCAN+rVV10 relaxation, 2 runs (16 atoms): 15 s (80 k-points, 2 steps) and 21 s (20 k-points, 7 steps) on 16 vCPUs (Intel Xeon).", "r²SCAN+rVV10 single point with band energies (16 atoms, 20 k-points, bands at 45 k-points): 15 s on 16 vCPUs (Intel Xeon).", "r²SCAN+rVV10 single point with band energies (16 atoms, 20 k-points, bands at 4 k-points): 25 s on 4 vCPUs (Intel Xeon).", "Together these used 20 vCPU-minutes."]}}